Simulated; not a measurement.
{"formula": "MnFe3Co4", "space_group": "Im-3m", "property": "vacancy", "of": {"defect": "Fe vacancy", "ends_as": "Co on Fe's site beside a vacancy of Co", "charge": 0}, "method": {"name": "r²SCAN supercell, relaxed in a fixed cell", "program": "dft", "known_error": "In 25 pure metals the vacancy's energy was 0.3 eV from the measured one on average and up to 1.1 eV off; no alloy or metallic compound was checked, and of magnetic compounds only two oxides, whose O vacancies were 0.3 and 0.9 eV too high."}, "notes": ["It is in a ferromagnetic supercell of 64 atoms that repeats every 9.9 Å.", "In the compound the chemical potential of Fe is at most its element's, and wherever it is lower, the vacancy costs less by as much.", "The remaining notes are on the crystal's structure and ground state.", "r²SCAN can give a metal moments that are too large, or that the real one lacks, and can choose the wrong order."], "structure": {"cell": {"a": 5.688}, "sites": [["Mn", "2a", 0, 0, 0], ["Fe", "6b", 0, 0.5, 0.5], ["Co", "8c", 0.25, 0.25, 0.25]], "relaxed_in": "r²SCAN", "starting_structure": "a calculated one, made by putting other elements into a structure from the Materials Project or the Crystallography Open Database and relaxing it with the learned potential PET-OMat"}, "values": {"formation_energy_with_its_atom_put_in_its_element_eV": 2.67, "the_same_with_no_atom_moved_eV": 3.76, "element_as": "ferromagnetic bcc Fe (space group Im-3m)", "change_of_net_moment_muB": -2.3}, "ground_state": {"method": "r²SCAN", "program": "dft", "energy_above_hull_meV_per_atom": 0, "magnetic_order": "ferromagnetic"}, "notes_on_the_results": {"notes": ["Relaxing moves the nearest atoms: 8 Co by 0.02 to 2.43 Å inwards; 2 Mn by 0.02 Å inwards on average; 4 Fe by 0.01 Å inwards on average. One Co atom moves into the empty site and leaves its own, so the defect is an antisite beside a vacancy of Co. The distances that shorten by 0.4 Å or more, to under 3.6 Å, are 3 Co–Co from 2.84 to 2.43 Å, 3 Co–Co from 4.02 to 2.45 Å, 1 Co–Co from 4.93 to 2.48 Å, 1 Co–Mn from 4.72 to 2.87 Å and 2 Co–Fe from 4.72 to 2.88 Å.", "A learned potential (PET-OMat) gave DFT its first guess. It also pushed the atoms around this vacancy to look for other minima, and the lowest that it reached in that way led DFT to the form that counts. Such a search can miss a still lower one. Also relaxed: the same site from its first guess, 1.06 eV higher (its largest move is Co's 0.02 Å). That comparison is only on the relaxation's coarser k-points."]}, "run_times": {"this_property": ["The learned potential PET-OMat, relaxations of a supercell with a vacancy (63 atoms, 1 defect position): 25 s on 16 vCPUs (Intel Xeon).", "r²SCAN relaxation in a fixed cell, 3 runs (3×3×3 k-mesh, spin-polarised): from 1.7 min (63 atoms, 5 steps) to 3.8 min (63 atoms, 4 steps) on 16 vCPUs (Intel Xeon), summing to 9.2 min.", "r²SCAN single point (8 atoms, 12×12×12 k-mesh, spin-polarised): 14 s on 4 vCPUs (AMD EPYC).", "r²SCAN single point (8 atoms, 6×6×6 k-mesh, spin-polarised): 11 s on 4 vCPUs (Intel Xeon).", "r²SCAN single point, 2 runs (63 atoms, spin-polarised): 2.4 min (3×3×3 k-mesh) and 10 min (6×6×6 k-mesh) on 16 vCPUs (Intel Xeon).", "Together these used 6.0 vCPU-hours.", "Its runs, timed or not, include those on the perfect crystal, but not any shared ones behind its element's energy."]}}